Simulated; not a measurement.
{"formula": "CrVO3", "space_group": "P1", "property": "electric field gradients and quadrupole couplings", "method": {"name": "r²SCAN+U (U = 1 eV on Cr and 1 eV on V)", "program": "dft", "known_error": "In our tests on 74 crystals, none a known magnet or with a U, 83 quadrupole couplings lay typically 10% from the measured ones, but small ones can be far off, and in four salts with nearly degenerate d orbitals Fe's Mössbauer splittings were mostly 1.6 to 3 times too large."}, "notes": ["The gradients are for atoms at rest. Vzz is the tensor's principal value of largest size. A coupling is the size of eQVzz/h, for the isotope's tabulated quadrupole moment Q (Stone, IAEA, INDC(NDS)-0833, 2021). A site's number counts its element's sites in the structure's order.", "The gradients are those of the magnetic state, whose order, uneven filling of the orbitals or slight distortion can give a site a gradient or an asymmetry that the structure's symmetry forbids. Where it makes a site's atoms differ, the largest is given. An NQR line leaves out the hyperfine field of that order, which would split it.", "The remaining notes are on the crystal's structure and ground state.", "In our tests on oxides, the gap in r²SCAN with a U missed measured ones by 0.5 eV on average, and was about as often too wide as too narrow.", "r²SCAN+U can choose the wrong magnetic order, or give one to a crystal that really has none."], "caution": "Some of these results are doubtful; see the notes after them.", "values": {"sites": {"Cr1": {"Vzz_1e21_V_per_m2": -0.4, "asymmetry": 0.74, "isotope": "53Cr", "quadrupole_coupling_size_MHz": 1.45, "highest_NQR_line_MHz": 0.787}, "Cr2": {"Vzz_1e21_V_per_m2": -0.099, "asymmetry": 0.64, "isotope": "53Cr", "quadrupole_coupling_size_MHz": 0.361, "highest_NQR_line_MHz": 0.192}, "Cr3": {"Vzz_1e21_V_per_m2": -0.25, "asymmetry": 0.28, "isotope": "53Cr", "quadrupole_coupling_size_MHz": 0.901, "highest_NQR_line_MHz": 0.456}, "Cr4": {"Vzz_1e21_V_per_m2": -0.39, "asymmetry": 0.09, "isotope": "53Cr", "quadrupole_coupling_size_MHz": 1.43, "highest_NQR_line_MHz": 0.716}, "V1": {"Vzz_1e21_V_per_m2": 7.47, "asymmetry": 0.49, "Vzz_axis": "at 59° to its shortest bond (to O)", "isotope": "51V", "quadrupole_coupling_size_MHz": 9.4, "highest_NQR_line_MHz": 1.96}, "V2": {"Vzz_1e21_V_per_m2": 8.06, "asymmetry": 0.28, "Vzz_axis": "at 63° to its shortest bond (to O)", "isotope": "51V", "quadrupole_coupling_size_MHz": 10.1, "highest_NQR_line_MHz": 2.15}, "V3": {"Vzz_1e21_V_per_m2": 7.37, "asymmetry": 0.4, "Vzz_axis": "at 61° to its shortest bond (to O)", "isotope": "51V", "quadrupole_coupling_size_MHz": 9.27, "highest_NQR_line_MHz": 1.95}, "V4": {"Vzz_1e21_V_per_m2": -6.95, "asymmetry": 0.97, "Vzz_axis": "at 68° to its shortest bond (to O)", "isotope": "51V", "quadrupole_coupling_size_MHz": 8.73, "highest_NQR_line_MHz": 1.68}, "O1": {"Vzz_1e21_V_per_m2": -4.12, "asymmetry": 0.24, "isotope": "17O", "quadrupole_coupling_size_MHz": 2.55, "highest_NQR_line_MHz": 0.757}, "O2": {"Vzz_1e21_V_per_m2": -3.91, "asymmetry": 0.75, "isotope": "17O", "quadrupole_coupling_size_MHz": 2.42, "highest_NQR_line_MHz": 0.667}, "O3": {"Vzz_1e21_V_per_m2": -4.14, "asymmetry": 0.81, "isotope": "17O", "quadrupole_coupling_size_MHz": 2.56, "highest_NQR_line_MHz": 0.699}, "O4": {"Vzz_1e21_V_per_m2": -3.9, "asymmetry": 0.32, "isotope": "17O", "quadrupole_coupling_size_MHz": 2.41, "highest_NQR_line_MHz": 0.709}, "O5": {"Vzz_1e21_V_per_m2": -3.53, "asymmetry": 0.87, "isotope": "17O", "quadrupole_coupling_size_MHz": 2.19, "highest_NQR_line_MHz": 0.591}, "O6": {"Vzz_1e21_V_per_m2": -4.27, "asymmetry": 0.52, "isotope": "17O", "quadrupole_coupling_size_MHz": 2.64, "highest_NQR_line_MHz": 0.757}, "O7": {"Vzz_1e21_V_per_m2": -3.67, "asymmetry": 0.82, "isotope": "17O", "quadrupole_coupling_size_MHz": 2.27, "highest_NQR_line_MHz": 0.619}, "O8": {"Vzz_1e21_V_per_m2": -4.08, "asymmetry": 0.37, "isotope": "17O", "quadrupole_coupling_size_MHz": 2.53, "highest_NQR_line_MHz": 0.738}, "O9": {"Vzz_1e21_V_per_m2": -3.91, "asymmetry": 0.35, "isotope": "17O", "quadrupole_coupling_size_MHz": 2.42, "highest_NQR_line_MHz": 0.71}, "O10": {"Vzz_1e21_V_per_m2": -4.02, "asymmetry": 0.27, "isotope": "17O", "quadrupole_coupling_size_MHz": 2.49, "highest_NQR_line_MHz": 0.736}, "O11": {"Vzz_1e21_V_per_m2": -3.84, "asymmetry": 0.88, "isotope": "17O", "quadrupole_coupling_size_MHz": 2.38, "highest_NQR_line_MHz": 0.641}, "O12": {"Vzz_1e21_V_per_m2": -3.82, "asymmetry": 0.54, "isotope": "17O", "quadrupole_coupling_size_MHz": 2.37, "highest_NQR_line_MHz": 0.675}}}, "structure": {"cell": {"a": 4.992, "b": 5.429, "c": 8.644, "alpha": 105.4, "beta": 90.03, "gamma": 117.37}, "sites": [["Cr", "1a", 0, 0, 0], ["Cr", "1a", 0.0398, 0.0834, 0.3488], ["Cr", "1a", 0.2496, 0.5006, 0.749], ["Cr", "1a", 0.4982, 0.001, 0.5012], ["V", "1a", 0.2964, 0.5931, 0.0989], ["V", "1a", 0.5461, 0.0936, 0.8485], ["V", "1a", 0.7441, 0.4913, 0.2511], ["V", "1a", 0.7931, 0.5924, 0.5994], ["O", "1a", 0.2004, 0.7946, 0.3009], ["O", "1a", 0.2387, 0.7911, 0.9504], ["O", "1a", 0.2486, 0.7935, 0.646], ["O", "1a", 0.2968, 0.2874, 0.2022], ["O", "1a", 0.294, 0.2914, 0.8942], ["O", "1a", 0.3339, 0.2883, 0.5488], ["O", "1a", 0.7022, 0.7882, 0.8007], ["O", "1a", 0.7423, 0.7961, 0.4535], ["O", "1a", 0.7436, 0.7937, 0.1457], ["O", "1a", 0.7968, 0.2893, 0.3964], ["O", "1a", 0.8019, 0.294, 0.7007], ["O", "1a", 0.8389, 0.289, 0.0499]], "relaxed_in": "r²SCAN+U (U = 1 eV on Cr and 1 eV on V)", "starting_structure": "a calculated one from the Materials Project"}, "ground_state": {"method": "r²SCAN+U", "program": "dft", "energy_above_hull_meV_per_atom": 5, "magnetic_order": "antiferromagnetic"}, "notes_on_the_results": {"notes": ["By Löwdin's projections, V1's d orbitals hold 3.28 electrons, and dxy + dx²−y² − (dxz + dyz)/2 − dz² is +0.46, with z along the axis of Vzz; V2's d orbitals hold 3.27 electrons, and dxy + dx²−y² − (dxz + dyz)/2 − dz² is +0.49, with z along the axis of Vzz; V3's d orbitals hold 3.29 electrons, and dxy + dx²−y² − (dxz + dyz)/2 − dz² is +0.47, with z along the axis of Vzz. These counts move charge from anions to cations, so they compare only between sites with like neighbours, and to about 0.03 electron. A positive imbalance makes Vzz more positive, but uneven p orbitals, which aren't counted, often outweigh it.", "Where the asymmetry is near 1, Vzz's sign and axis say little.", "The remaining notes are on the crystal's structure and ground state.", "The electrons with a U may settle in several states, and this is the lowest that a search found in this cell."]}, "run_times": {"this_property": ["r²SCAN+U single point with electric field gradients (40 atoms, 112 k-points, spin-polarised): 2.4 min on 16 vCPUs (AMD EPYC).", "r²SCAN+U single point (40 atoms, 112 k-points, spin-polarised): 2.8 min on 16 vCPUs (AMD EPYC).", "Together these used 84 vCPU-minutes."]}}